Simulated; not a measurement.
{"formula": "TiAs2O7", "space_group": "C2/c", "property": "point defect", "of": {"defect": "Cl on O's site", "site": ["O", "8f", 0.2408, 0.0086, 0.9228]}, "method": {"name": "HSE06 supercell at one k-point, with the atoms held where r²SCAN left them after a search in PBEsol, and corrected for its size", "program": "VASP 6.6.1, with our DFT code for the band gap and the permittivities, and pydefect 0.10.1 for the correction", "known_error": "Twenty donors' levels were 0.13 eV from measured ones on average, but the eight deeper than 0.1 eV were 0.3 off and the worst 1.2."}, "notes": ["Only the nearest neighbours are listed, so longer bonds may be left out.", "In such a compound of Ti, HSE06's gap may be too wide as well as too narrow, and the levels' depths err with it.", "The remaining notes are on the crystal's structure and ground state.", "In a wide-gap oxide of Ti, V, Nb, Ta, Mo or W, the gap in r²SCAN is typically 0 to 15% below the measured edge of absorption, by our tests."], "caution": "Some of these results are doubtful; see the notes after them.", "structure": {"cell": {"a": 6.903, "b": 7.973, "c": 9.459, "beta": 103.96}, "sites": [["Ti", "4a", 0, 0, 0], ["As", "8f", 0.1945, 0.3664, 0.1988], ["O", "4e", 0, 0.4716, 0.25], ["O", "8f", 0.1059, 0.1817, 0.13], ["O", "8f", 0.1296, 0.1607, 0.6466], ["O", "8f", 0.2408, 0.0086, 0.9228]], "relaxed_in": "r²SCAN", "starting_structure": "a measured one from the Crystallography Open Database"}, "values": {"host_band_gap_eV": 4.58, "stable_charges": null, "transition_levels": [{"charges": "+1/-1", "above_valence_band_eV": null, "below_conduction_band_eV": null}]}, "ground_state": {"method": "r²SCAN", "program": "our DFT code", "energy_above_hull_meV_per_atom": 0, "magnetic_order": "none"}, "notes_on_the_results": {"notes": ["Charges from +1 to −1 were calculated, in a supercell of 80 atoms whose images lie 10.3 Å apart. There, at one mean-value k-point, away from Γ, VASP relaxed 13 defect structures with PBEsol, and then, with r²SCAN, the best at each charge that the defect held. A relaxation stops, often at its first step in the second functional, once it is predicted to gain under 4 meV more in the first or 8 meV in the second, and that gain is counted. One that runs out of steps may have up to 50 meV left. The size correction (after Kumagai and Oba) uses a static permittivity of 14 to 21 by axis. Of three sites it is on the one that is lowest at a charge of +1, by 0.10 and 0.29 eV in PBEsol. Its other charges were started only there, and on another site its levels may differ. Of the four sites that O has, only three were calculated.", "VASP then ran HSE06 on three of the defect's structures and on the perfect cell, with the atoms held. Those are the states that were stable in r²SCAN or might become so, and the hybrid hasn't tested any other charge. The valence-band top is the perfect cell's highest level, moved by r²SCAN's step from its k-point to the true top, and the gap of 4.6 eV is HSE06's by our DFT code.", "The study in r²SCAN has these doubts. At a charge of −1, but for the move of the conduction-band bottom to HSE06's, electrons are bound hardly more deeply than in the perfect crystal, if at all, and may lie on the host. So that charge isn't counted. Whether a charge more negative than +1 is stable isn't known, since that turns on an energy that this method can't give. The hybrid ran only on its structures, so a level beside a charge of −1 isn't settled here either.", "As the Fermi level rises through the gap, the defect's charge seems to go from +1 to −1. (+1/−1) isn't settled, and came out 3.59 eV above the valence-band top and 0.99 eV below the conduction-band bottom. It takes more than one electron at once (negative U), and there the charge 0 lies 0.38 eV higher.", "Counting from the valence-band top, the study from r²SCAN's energies, in the same gap, has (+1/−1) at 3.46 eV. Not all of that study's levels are settled.", "At a charge of +1, it has 1 As at 2.11 Å and 1 Ti at 2.54 Å, where O had 1 As at 1.66 Å and 1 Ti at 1.97 Å, and lies 0.4 Å off the site. At a charge of −1, it has 1 Ti at 2.33 Å, 1 As at 2.68 Å and 2 O at 2.69 to 2.72 Å, where O had 1 As at 1.66 Å, 1 Ti at 1.97 Å and 1 O at 2.77 Å, and lies 0.8 Å off the site.", "Another form of this crystal is 5 meV per atom lower, so this one may be unstable to a distortion that this supercell can't hold."]}, "run_times": {"this_property": ["Our DFT code, r²SCAN single point (20 atoms, 45 k-points): 10 s on 4 vCPUs (AMD EPYC).", "Our DFT code, HSE06 single point with band energies (20 atoms, 30 k-points, bands at 3 k-points): 74 s on 16 vCPUs (AMD EPYC).", "Our DFT code, r²SCAN single point with band energies (20 atoms, 75 k-points, bands at 4 k-points): 29 s on 4 vCPUs (AMD EPYC).", "Our DFT code, r²SCAN DFPT Γ-point phonons, permittivity and Born charges with their ground state (20 atoms, 45 k-points, further k-points of its own for the field's response): 58 s on 16 vCPUs (AMD EPYC).", "pydefect, finite-size charge corrections, 14 runs: 2 to 4 s each on 4 vCPUs (AMD EPYC), summing to 37 s.", "Its runs, timed or not, include those on the perfect crystal, and the semilocal search for the defect's structures."]}}